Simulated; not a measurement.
{"formula": "V5Mo5Si6", "space_group": "Amm2", "property": "Bader charges", "method": {"name": "r²SCAN, with Bader's analysis of the density", "program": "our DFT code", "known_error": "In our tests on over 100 crystals, our DFT code's and VASP's mean charges of an element differed by 0.01 e in the median, and by about 0.3 e at most, in perchlorates, where our DFT code's match a calculation with all the electrons."}, "notes": ["Sites are numbered by element in the order of the structure's list, and are given only where an element's atoms differ by 0.05 e or more.", "A Bader charge is not an oxidation state: in a salt it's usually smaller, and in an alloy it also counts how the atoms share the space.", "Our own script averages the atoms' charges, and gives any maximum of the density on a bond between two like atoms of a non-metal or metalloid to those atoms.", "Electrons between the atoms, as in an electride, count as an atom's unless the density has a maximum there."], "caution": "The crystal's structure or ground state is in some doubt; see the notes after the results.", "values": {"mean_charges_e": {"V": 0.87, "Mo": 0.29, "Si": -0.97}, "charges_of_unlike_sites_e": {"V1": 0.97, "V2": 0.84, "Si1": -1.01, "Si2": -1.01, "Si3": -0.99, "Si4": -0.9}, "mean_basin_volumes_Å3": {"V": 9.8, "Mo": 15.6, "Si": 14.9}}, "structure": {"cell": {"a": 4.845, "b": 12.43, "c": 7.18}, "sites": [["V", "2a", 0, 0, 0], ["V", "8f", 0.2487, 0.167, 0.2545], ["Mo", "2b", 0.5, 0, 0.5095], ["Mo", "4d", 0, 0.1229, 0.631], ["Mo", "4e", 0.5, 0.122, 0.8791], ["Si", "2a", 0, 0, 0.3515], ["Si", "2b", 0.5, 0, 0.1549], ["Si", "4d", 0, 0.1981, 0.955], ["Si", "4e", 0.5, 0.2001, 0.5545]], "relaxed_in": "r²SCAN", "starting_structure": "a calculated one from the Alexandria database"}, "ground_state": {"method": "r²SCAN", "program": "our DFT code", "energy_above_hull_meV_per_atom": 0, "magnetic_order": "antiferromagnetic", "kind_of_order_is_decided_in_this_method": false}, "notes_on_the_results": {"notes": ["The remaining notes are on the crystal's structure and ground state.", "The magnetic order is undecided, since the lowest states are too close to rank with confidence. DFT often gives a metal weak moments that the real one lacks, so this one's may not be real."]}, "run_times": {"this_property": ["Our DFT code, r²SCAN single point with Bader charges (32 atoms, 245 k-points, spin-polarised): 3.7 min on 16 vCPUs (AMD EPYC)."]}}